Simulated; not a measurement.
{"material": "amorphous Si₄O₅N₂", "defect": "Os in place of Si", "method": "These results are calculated by density functional theory, in the hybrid HSE06 unless a key names another functional. The film is modelled by 6 periodic cells, with no surface, which were chosen from 32 for a low energy, a wide gap and few dangling bonds. First learned NEP potentials quenched them from the melt at about 4 K/ps and a chosen density, with springs against gas molecules, and the learned PET-MAD-S 1.6 annealed those. r²SCAN then aged each by keeping whichever of over 100 local disturbances lowered it, and r²SCAN+rVV10 relaxed it to zero stress. Plain r²SCAN then relaxed its atoms once more. Each site is a random Si atom of a cell. The film only relaxes about the defect, and isn't melted or annealed with it, so an impurity that was there during growth may be bonded otherwise. Our plane-wave PAW DFT code relaxed each charge at fixed volume and spin, first in r²SCAN (500 eV) from distorted starts and from the neighbouring charges' structures, and then in HSE06 (450 eV) from the best of those, at the k-point (¼, ¼, ¼), with Γ too for the band edges. Spin–orbit coupling and zero-point motion are left out. Charged cells have Kumagai and Oba's correction, and vertical levels that of Gake et al., both in our own code, with the film's dielectric constants from perturbation theory in r²SCAN, at Γ in one to three of its cells.", "known_error": "In our tests, mostly on vacancies, H and main-group guests in oxides and nitrides, a site's thermodynamic level in HSE06 moved by 0.05 eV in VASP at the same structures (root mean square), by 0.2 in a cell four times as large, and by 0.2 with 60% more starts, which moved a mean of six sites by 0.1. Most hardly moved, and a few by 1 eV or more. Those starts moved HSE06's vertical levels by 0.4 eV, and formation energies in both HSE06 and r²SCAN by 0.2, apart from two sites in Si₃N₄. Where we compared them, HSE06's gaps of such cells lay from about 1.5 eV under measured ones (SiO₂ and AlN) to about 1 over (Nb₂O₅), so whether a level near an edge is in a real film's gap isn't settled.", "check_against_measurements": "We found no measured level of an identified defect in an amorphous nitride. In HSE06, eleven vertical levels in amorphous oxides were 0.9 eV from measured absorption, photoemission and detrapping energies (root mean square), which misses our bar of 0.6, though an absorption also has the attraction that these leave out. The error in a change was 1.2 eV, against 2.1 for predicting none. HSE06's thermodynamic levels in two silicate glasses failed against redox potentials in melts: under 80% of pairs were in order, and changes were worse than predicting none. A melt compensates each charge and these cells don't, and the errors follow the defect's charge, by about 1 eV for each unit.", "warnings": ["Some of these results are doubtful; see the notes after them."], "definitions": "A level is the Fermi level at which two relaxed charges are equal in energy, whatever barrier lies between them. A vertical level keeps the atoms of its first charge, and has no attraction between electron and hole. Each method's edges are its own highest filled and lowest empty levels of the same cell with nothing added. They can be tail states, and they and the film's own traps can lie on the miscoordinated atoms that a fast quench leaves. U is the level at which a charge gains an electron less that at which it loses one. It is given only at sites where every carrier is on or beside the defect, and the spin on the Os changes in both steps with no bond between anions made or broken, so its mean needn't be the difference of the mean levels. A carrier counts as spread if under about half of it lies in a sphere of 15 atoms' volume. So small a cell can't hold a shallow, hydrogen-like state. A state with no unpaired electron is spin-restricted. Each method has its own state of each charge, which is the lowest that it found, except that one with a spread carrier has to be 0.7 eV lower to count, and one with a carrier trapped elsewhere 0.5 eV. Charges that weren't tried can be lower, as the film itself can trap further carriers. A bond is any contact within 0.45 Å of the covalent radii's sum that no third atom bridges at over 80°. Formation energies have the Fermi level at the method's own valence edge, and exchange atoms with hcp Os and Si. They leave out what the glass itself gained, where undoing the defect shows a gain. If the Os held all the change, its formal valence would be the charge plus 4. An atom's spin or share is that in its Voronoi cell.", "charges_tried": ["+2", "+1", "0", "−1", "−2"], "site": "4 of 6", "place_angstrom": [10.47, 7.53, 4.8], "bonds_of_the_Si_that_was_there_in_r2scan": "O at 1.61, O at 1.62, O at 1.66, N at 1.75 Å", "the_host_cells_atoms_by_number_of_bonds_in_r2scan": {"N": {"3": 20}, "O": {"2": 50}, "Si": {"4": 40}}, "structure_before_relaxing_made_from_the_r2scan_host": {"lattice_angstrom": [[11.634, 0.081, 0.13], [0.072, 10.887, 0.218], [0.131, 0.229, 11.407]], "positions_angstrom": {"N1": [5.5, 7.4, 11.11], "N2": [5.78, 10.94, 4.86], "N3": [0.69, 7.97, 0.64], "N4": [2.12, 9.98, 9.23], "N5": [9.8, 7.62, 12.07], "N6": [10.91, 5.09, 2.33], "N7": [3.94, 0.5, 9.6], "N8": [4.57, 8.75, 9.26], "N9": [9.28, 4.69, 0.34], "N10": [4.95, 4.87, 10.03], "N11": [6.13, 4.45, 7.3], "N12": [11.59, 7.49, 3.46], "N13": [0.51, 0.34, 4.69], "N14": [11.84, 6.14, 11.01], "N15": [1.89, 5.86, 1.93], "N16": [-0.2, 3.01, 0.3], "N17": [7.74, 4.02, 9.64], "N18": [2.92, 6.78, 10.64], "N19": [6.68, 0.52, 10.71], "N20": [10.61, 3.16, 5.19], "O21": [3.92, 6.02, 3.93], "O22": [7.98, 4.08, 4.97], "O23": [8.92, 4.46, 7.3], "O24": [6.73, 4.95, 0.52], "O25": [9.63, 2.28, 8.35], "O26": [8.79, 9.92, 0.2], "O27": [10.57, 6.12, 5.68], "O28": [1.85, 9.17, 4.85], "O29": [2.54, 2.8, 7.56], "O30": [9.46, 2.97, 2.76], "O31": [3.2, 11.35, 3.69], "O32": [6.92, 0.56, 2.13], "O33": [2.06, 4.56, 9.42], "O34": [8.93, 7.74, 4.4], "O35": [6.54, 7.03, 8.44], "O36": [5.43, 2.13, 3.46], "O37": [8.08, 1.61, 4.38], "O38": [3.67, 5.8, 7.96], "O39": [4.35, 5.2, 1.32], "O40": [0.36, 2.37, 2.86], "O41": [11.3, 8.68, 9.73], "O42": [5.16, 6.63, 6.15], "O43": [5.59, 2.44, 9.02], "O44": [0.9, 9.08, 7.18], "O45": [1.57, 0.88, 11.17], "O46": [10.46, 4.46, 9.43], "O47": [3.73, 4.32, 5.83], "O48": [0.88, 5.04, 4.41], "O49": [5.04, 1.81, 0.3], "O50": [1.63, 2.74, 5.1], "O51": [3.3, 9.46, 11.58], "O52": [7.85, 8.63, 2.26], "O53": [4.09, 7.69, 2.33], "O54": [0.49, 4.34, 7.08], "O55": [3.92, 1.74, 5.64], "O56": [10.64, 1.11, 10.55], "O57": [4.25, 10.2, 7.05], "O58": [8.82, 10.91, 9.17], "O59": [4.41, 8.71, 4.84], "O60": [7.68, 6.39, 6.2], "O61": [1.29, 9.88, 2.48], "O62": [11.31, 11.01, 8.44], "O63": [7.36, 8.97, 9.81], "O64": [6.49, 8.84, 6.5], "O65": [10.79, 8.93, 5.56], "O66": [0.68, 2.49, 9.22], "O67": [7.64, 2.49, 0.63], "O68": [10.43, 9.51, 2.14], "O69": [8.31, 6.04, 2.57], "O70": [6.32, 7.25, 3.83], "Si71": [7.95, 4.17, 11.35], "Si72": [6.58, 1.28, 0.72], "Si73": [6.5, 7.27, 6.83], "Si74": [11.42, 4.7, 5.72], "Si75": [4.72, 7.48, 3.86], "Si76": [5.26, 1.36, 10.18], "Si77": [3.51, 6.12, 2.35], "Si78": [9.15, 8.89, 1.35], "Si79": [1.83, 10.48, 3.87], "Si80": [2.94, 2.93, 6.01], "Si81": [4.4, 1.12, 4.25], "Si82": [6.09, 8.05, 9.62], "Si83": [3.78, 10.1, 8.61], "Si84": [0.57, 9.61, 8.66], "Si85": [5.26, 9.67, 5.84], "Si86": [7.92, 10.36, 10.37], "Si87": [3.96, 8.17, 10.79], "Si88": [9.54, 5.86, 1.53], "Si89": [7.63, 4.78, 6.4], "Si90": [11.87, 8.76, 2.27], "Si91": [5.44, 5.73, 11.47], "Si92": [0.53, 9.64, 5.71], "Si93": [7.81, 7.39, 3.3], "Si94": [6.11, 3.98, 9.0], "Si95": [10.92, 4.71, 10.96], "Si96": [0.54, 5.82, 3.02], "Si97": [-0.7, 3.27, 1.98], "Si98": [10.08, 0.9, 9.03], "Si99": [3.39, 5.48, 9.53], "Si100": [2.67, 10.72, 10.69], "Si101": [0.36, 1.9, 10.71], "Si102": [11.21, 7.77, 11.09], "Si103": [0.3, 2.05, 4.48], "Si104": [6.72, 1.08, 3.67], "Si105": [1.36, 3.61, 8.29], "Si106": [9.04, 2.97, 4.35], "Si107": [9.17, 3.78, 8.72], "Si108": [1.47, 6.44, 0.34], "Si109": [4.63, 5.24, 6.79], "Os110": [10.47, 7.53, 4.8]}}, "gap_in_hse06_ev": 5.61, "gap_in_r2scan_ev": 4.63, "levels": [{"charges": "+2/+1", "above_valence_edge_in_hse06_ev": 0.11, "below_conduction_edge_in_hse06_ev": 5.5, "above_valence_edge_in_r2scan_ev": -0.49}, {"charges": "+1/0", "above_valence_edge_in_hse06_ev": 1.51, "below_conduction_edge_in_hse06_ev": 4.09, "above_valence_edge_in_r2scan_ev": 1.0}, {"charges": "0/−1", "above_valence_edge_in_hse06_ev": 3.22, "below_conduction_edge_in_hse06_ev": 2.39, "above_valence_edge_in_r2scan_ev": 2.61}, {"charges": "−1/−2", "above_valence_edge_in_hse06_ev": 3.47, "below_conduction_edge_in_hse06_ev": 2.14, "above_valence_edge_in_r2scan_ev": 2.64}], "vertical_levels": [{"from_charge": "+2", "to_charge": "+1", "above_valence_edge_in_hse06_ev": 1.64, "below_conduction_edge_in_hse06_ev": 3.97}, {"from_charge": "+1", "to_charge": "+2", "above_valence_edge_in_hse06_ev": -1.16, "below_conduction_edge_in_hse06_ev": 6.77, "notes_on_hse06": ["Here it lies within the valence band."]}, {"from_charge": "+1", "to_charge": "0", "above_valence_edge_in_hse06_ev": 2.46, "below_conduction_edge_in_hse06_ev": 3.15}, {"from_charge": "0", "to_charge": "+1", "above_valence_edge_in_hse06_ev": 0.63, "below_conduction_edge_in_hse06_ev": 4.98}, {"from_charge": "0", "to_charge": "−1", "above_valence_edge_in_hse06_ev": 4.47, "below_conduction_edge_in_hse06_ev": 1.14}, {"from_charge": "−1", "to_charge": "0", "above_valence_edge_in_hse06_ev": 2.02, "below_conduction_edge_in_hse06_ev": 3.59}, {"from_charge": "−1", "to_charge": "−2", "above_valence_edge_in_hse06_ev": 6.09, "below_conduction_edge_in_hse06_ev": -0.48, "notes_on_hse06": ["Here it lies within the conduction band."]}, {"from_charge": "−2", "to_charge": "−1", "above_valence_edge_in_hse06_ev": 2.32, "below_conduction_edge_in_hse06_ev": 3.29}], "u_by_charge_in_hse06_ev": {"+1": 1.4, "0": 1.71, "−1": 0.25}, "states_in_hse06": [{"charge": "+2", "unpaired_electrons": 0, "carriers": "on or beside the defect", "lowest_of_the_charges_tried_at_fermi_levels": "below 0.11 eV", "formation_energy_in_r2scan_ev": 7.43, "correction_included_in_hse06_ev": 1.68, "bonds_of_the_added_Os": "O at 1.65, N at 1.84, O at 1.85, O at 1.86 Å", "other_minima": [{"uncorrected_energy_over_this_in_hse06_ev": 0.13, "unpaired_electrons": 2}], "unpaired_electrons_tried_in_either_method": [0, 2], "starts": {"HSE06": 2, "r²SCAN": 21}, "largest_force_ev_per_angstrom": 0.037, "relaxed_positions_of_atoms_that_moved_over_0.15_angstrom": {"N13": [0.82, 0.42, 4.62], "N20": [10.68, 2.97, 5.21], "O24": [6.81, 5.1, 0.53], "O26": [8.82, 9.84, -0.04], "O27": [10.37, 6.82, 6.18], "O28": [1.79, 9.11, 4.72], "O31": [3.33, 11.18, 3.44], "O33": [2.18, 4.42, 9.51], "O34": [8.69, 8.34, 4.38], "O40": [0.47, 2.47, 2.81], "O44": [0.79, 9.08, 7.06], "O48": [0.55, 5.29, 4.62], "O50": [1.49, 3.02, 5.18], "O52": [7.78, 8.64, 2.04], "O54": [0.56, 4.28, 7.21], "O55": [3.62, 1.66, 5.34], "O58": [8.72, 11.05, 9.05], "O63": [7.23, 9.11, 9.62], "O65": [10.67, 9.54, 5.31], "O67": [7.52, 2.56, 0.72], "O68": [10.36, 9.51, 1.99], "O69": [8.5, 6.23, 2.76], "Si74": [11.83, 4.16, 5.79], "Si78": [9.1, 8.87, 1.16], "Si79": [1.95, 10.41, 3.73], "Si81": [4.41, 1.06, 4.09], "Si86": [7.86, 10.43, 10.25], "Si90": [11.84, 8.85, 2.08], "Si92": [0.61, 9.77, 5.63], "Si93": [7.74, 7.58, 3.25], "Si103": [0.35, 1.99, 4.35], "Si105": [1.48, 3.51, 8.39], "Os110": [10.41, 7.77, 4.83]}}, {"charge": "+1", "unpaired_electrons": 1, "carriers": "on or beside the defect", "lowest_of_the_charges_tried_at_fermi_levels": "above 0.11 eV and below 1.51 eV", "formation_energy_in_r2scan_ev": 6.94, "correction_included_in_hse06_ev": 0.52, "bonds_of_the_added_Os": "O at 1.82, O at 1.84, O at 1.86, N at 1.88 Å", "atoms_with_most_spin": [{"atom": "Os110", "spin": 0.59}, {"atom": "N12", "spin": 0.19, "from_the_added_atom_angstrom": 1.9, "bonds": "Si at 1.77, Si at 1.81, Os at 1.88 Å"}], "other_minima": [{"uncorrected_energy_over_this_in_hse06_ev": 0.26, "unpaired_electrons": 3}], "unpaired_electrons_tried_in_either_method": [1, 3], "starts": {"HSE06": 3, "r²SCAN": 18}, "largest_force_ev_per_angstrom": 0.02, "relaxed_positions_of_atoms_that_moved_over_0.15_angstrom": {"O27": [10.48, 5.92, 5.86], "O34": [8.73, 7.98, 4.55], "O44": [0.75, 9.07, 7.09], "O50": [1.56, 2.89, 5.16], "O65": [10.76, 9.22, 5.26], "O69": [8.44, 6.13, 2.69], "Si74": [11.51, 4.54, 5.78]}}, {"charge": "0", "unpaired_electrons": 0, "carriers": "on or beside the defect", "lowest_of_the_charges_tried_at_fermi_levels": "above 1.51 eV and below 3.22 eV", "formation_energy_in_r2scan_ev": 7.94, "bonds_of_the_added_Os": "O at 1.84, O at 1.86, O at 1.90, N at 1.96 Å", "other_minima": [{"uncorrected_energy_over_this_in_hse06_ev": 0.02, "unpaired_electrons": 2}, {"uncorrected_energy_over_this_in_hse06_ev": 0.37, "unpaired_electrons": 4}], "unpaired_electrons_tried_in_either_method": [0, 2, 4], "starts": {"HSE06": 3, "r²SCAN": 21}, "largest_force_ev_per_angstrom": 0.013, "relaxed_positions_of_atoms_that_moved_over_0.15_angstrom": {"N13": [0.66, 0.44, 4.63], "O27": [10.46, 5.89, 5.88], "O34": [8.63, 7.98, 4.58], "O44": [0.7, 9.09, 7.06], "O65": [10.79, 9.29, 5.12], "O69": [8.4, 6.13, 2.66], "Si92": [0.55, 9.73, 5.58]}}, {"charge": "−1", "unpaired_electrons": 3, "carriers": "on or beside the defect", "lowest_of_the_charges_tried_at_fermi_levels": "above 3.22 eV and below 3.47 eV", "formation_energy_in_r2scan_ev": 10.56, "correction_included_in_hse06_ev": 0.2, "bonds_of_the_added_Os": "O at 1.91, O at 1.96, O at 1.98, N at 2.03 Å", "atoms_with_most_spin": [{"atom": "Os110", "spin": 2.22}, {"atom": "O34", "spin": 0.18, "from_the_added_atom_angstrom": 2.0, "bonds": "Si at 1.60, Os at 1.96 Å"}, {"atom": "O65", "spin": 0.18, "from_the_added_atom_angstrom": 1.9, "bonds": "Si at 1.60, Os at 1.91 Å"}, {"atom": "O27", "spin": 0.17, "from_the_added_atom_angstrom": 2.0, "bonds": "Si at 1.60, Os at 1.98 Å"}], "other_minima": [{"uncorrected_energy_over_this_in_hse06_ev": 0.16, "unpaired_electrons": 1}, {"uncorrected_energy_over_this_in_hse06_ev": 0.3, "unpaired_electrons": 3}, {"uncorrected_energy_over_this_in_hse06_ev": 0.97, "unpaired_electrons": 5}], "unpaired_electrons_tried_in_either_method": [1, 3, 5], "starts": {"HSE06": 6, "r²SCAN": 19}, "largest_force_ev_per_angstrom": 0.009, "relaxed_positions_of_atoms_that_moved_over_0.15_angstrom": {"N4": [2.11, 9.95, 9.07], "N12": [11.93, 7.57, 3.48], "N13": [0.71, 0.46, 4.62], "O22": [7.97, 3.88, 5.03], "O27": [10.27, 5.77, 5.53], "O31": [3.36, 11.36, 3.68], "O34": [8.5, 8.01, 4.88], "O37": [8.21, 1.48, 4.31], "O44": [0.54, 9.13, 7.04], "O50": [1.72, 2.83, 5.02], "O52": [8.06, 8.75, 2.43], "O60": [7.63, 6.24, 6.2], "O61": [1.49, 9.92, 2.45], "O65": [10.71, 9.5, 4.96], "O67": [7.53, 2.56, 0.72], "O68": [10.64, 9.57, 2.03], "O69": [8.44, 6.2, 2.75], "O70": [6.29, 7.28, 3.66], "Si78": [9.28, 8.94, 1.41], "Si79": [1.99, 10.52, 3.87], "Si90": [12.06, 8.78, 2.26], "Si92": [0.47, 9.77, 5.54], "Si93": [7.86, 7.54, 3.49]}}, {"charge": "−2", "unpaired_electrons": 2, "carriers": "on or beside the defect", "lowest_of_the_charges_tried_at_fermi_levels": "above 3.47 eV", "formation_energy_in_r2scan_ev": 13.2, "correction_included_in_hse06_ev": 0.9, "bonds_of_the_added_Os": "O at 1.91, O at 1.94, O at 2.04, N at 2.23, Si at 2.46 Å", "atoms_with_most_spin": [{"atom": "Os110", "spin": 1.53}, {"atom": "O27", "spin": 0.2, "from_the_added_atom_angstrom": 1.9, "bonds": "Si at 1.61, Os at 1.94 Å"}, {"atom": "O65", "spin": 0.18, "from_the_added_atom_angstrom": 1.9, "bonds": "Si at 1.61, Os at 1.91 Å"}], "unpaired_electrons_tried_in_either_method": [0, 2, 4], "starts": {"HSE06": 1, "r²SCAN": 16}, "largest_force_ev_per_angstrom": 0.027, "relaxed_positions_of_atoms_that_moved_over_0.15_angstrom": {"N4": [2.13, 9.94, 9.06], "O21": [4.15, 5.56, 3.83], "O22": [7.92, 3.88, 5.01], "O23": [8.75, 4.34, 7.34], "O25": [9.52, 2.26, 8.52], "O26": [8.58, 9.88, 0.42], "O27": [10.18, 5.74, 5.63], "O29": [2.3, 2.52, 7.47], "O33": [2.14, 4.55, 9.17], "O34": [9.09, 7.97, 6.92], "O35": [6.87, 7.11, 8.41], "O37": [8.16, 1.48, 4.27], "O38": [3.81, 6.09, 7.99], "O39": [4.23, 5.2, 1.18], "O42": [5.0, 6.54, 5.8], "O44": [0.46, 9.1, 7.08], "O47": [3.51, 4.35, 6.14], "O50": [1.69, 2.8, 4.95], "O52": [8.26, 8.7, 2.73], "O53": [4.15, 7.53, 2.63], "O58": [8.93, 10.78, 9.33], "O60": [7.5, 6.25, 6.03], "O61": [1.44, 9.82, 2.52], "O62": [11.37, 11.12, 8.57], "O63": [7.23, 9.08, 9.86], "O65": [10.53, 9.45, 5.14], "O67": [7.5, 2.6, 0.73], "O68": [10.62, 9.67, 1.97], "O69": [8.44, 6.08, 2.71], "O70": [6.5, 7.25, 3.86], "Si73": [7.55, 7.58, 6.98], "Si74": [11.31, 4.59, 5.69], "Si75": [4.88, 7.12, 4.2], "Si78": [9.26, 8.93, 1.5], "Si85": [5.36, 9.55, 5.81], "Si89": [7.51, 4.69, 6.37], "Si92": [0.35, 9.74, 5.59], "Si93": [8.08, 7.36, 3.66], "Os110": [10.03, 7.61, 5.14]}}], "notes_on_the_results": {"warnings": ["HSE06 often shares a hole between two O in silica, as at five of our six sites of Al there, where spin resonance finds it on one."]}}